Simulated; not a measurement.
{"formula": "C10H11BrN3O3Re", "space_group": "P-1", "property": "band gap", "method": {"name": "HSE06, without phonons or spin–orbit coupling, but for the values that name the coupling", "program": "dft", "known_error": "In our tests on crystals of molecules or rare-gas atoms, HSE06's gap was 2 to 4.6 eV narrower than our G₀W₀'s and 3.8 narrower than one measured band gap, though 0.3 above one edge of absorption."}, "notes": ["HSE06's band edges were sought on its k-mesh, at points where the ground state's bands lie at or near their edges, and where its own levels pointed to a narrower gap. So a place that symmetry doesn't fix is usually taken from those bands, and is only rough.", "The change that spin–orbit coupling makes to the gap is from HSE06 made self-consistent with it.", "Coordinates of k are in the reciprocal axes of the conventional cell."], "caution": "The crystal's structure or ground state is in some doubt; see the notes after the results.", "values": {"band_gap_eV": 4.41, "gap_type": "indirect", "valence_top_at": "zone-boundary point k = (0.5, 0, 0)", "conduction_bottom_at": "zone-boundary point k = (0, 0.5, −0.5)", "least_direct_gap_eV": 4.48, "least_direct_gap_at": "near k = (0.17, 0.33, 0.17)", "band_gap_with_spin_orbit_eV": 4.31, "least_direct_gap_with_spin_orbit_eV": 4.39}, "structure": {"cell": {"a": 7.287, "b": 8.54, "c": 11.854, "alpha": 100.62, "beta": 106.6, "gamma": 107.41}, "sites": [["Re", "2i", 0.0595, 0.0495, 0.2347], ["C", "2i", 0.0665, 0.1714, 0.8837], ["C", "2i", 0.2195, 0.9555, 0.34], ["C", "2i", 0.2315, 0.4902, 0.6919], ["C", "2i", 0.2323, 0.4579, 0.5648], ["C", "2i", 0.2233, 0.7912, 0.9406], ["C", "2i", 0.2716, 0.1126, 0.1709], ["C", "2i", 0.2406, 0.4628, 0.3791], ["C", "2i", 0.2617, 0.5159, 0.2695], ["C", "2i", 0.2776, 0.5677, 0.4955], ["C", "2i", 0.3432, 0.7251, 0.0237], ["O", "2i", 0.1421, 0.3092, 0.9517], ["O", "2i", 0.3121, 0.8925, 0.3994], ["O", "2i", 0.4019, 0.1461, 0.1311], ["N", "2i", 0.1247, 0.8448, 0.8761], ["N", "2i", 0.175, 0.2985, 0.4915], ["N", "2i", 0.1755, 0.297, 0.3773], ["H", "2i", 0.1287, 0.1866, 0.5124], ["H", "2i", 0.0988, 0.392, 0.6955], ["H", "2i", 0.127, 0.5423, 0.2214], ["H", "2i", 0.2237, 0.6159, 0.721], ["H", "2i", 0.2438, 0.642, 0.0596], ["H", "2i", 0.2742, 0.416, 0.2038], ["H", "2i", 0.3703, 0.4874, 0.757], ["H", "2i", 0.3271, 0.7055, 0.5249], ["H", "2i", 0.3967, 0.6338, 0.2975], ["H", "2i", 0.4118, 0.6515, 0.9756], ["H", "2i", 0.4668, 0.8313, 0.1005], ["Br", "2i", 0.2385, 0.0345, 0.6754]], "relaxed_in": "r²SCAN+rVV10", "starting_structure": "a measured one from the Crystallography Open Database"}, "ground_state": {"method": "r²SCAN+rVV10", "program": "dft", "energy_above_hull_meV_per_atom": 209, "band_gap_eV": 3.62, "band_gap_with_spin_orbit_eV": 3.54, "magnetic_order": "none"}, "notes_on_the_results": {"notes": ["The remaining notes are on the crystal's structure and ground state.", "Its volume ends 9% smaller and its cell's a ends 7% shorter than in the measured structure from which it began. The calculation leaves out thermal and zero-point expansion."]}, "run_times": {"this_property": ["HSE06 single point with band energies (58 atoms, 12 k-points, bands at 7 k-points): 25 s on 32 vCPUs (Intel Xeon).", "HSE06 single point with band energies (58 atoms, 8 k-points, bands at 2 k-points): 47 s on 16 vCPUs (Intel Xeon).", "HSE06+SOC single point with band energies (58 atoms, 8 k-points, bands at 2 k-points): 5.1 min on 32 vCPUs (Intel Xeon).", "Together these used 3.2 vCPU-hours."]}}